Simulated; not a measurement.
{"property": "XPS core-level shifts at a defect", "host": "β-Ga₂O₃", "formula": "Ga2O3", "space_group": "C2/m", "defect": "N on a site of O", "symbol": "N_O(-1)", "charge": -1, "series": ["Core-level shifts of the host's atoms around a guest on a site of O in β-Ga₂O₃"], "method": "Every value is calculated by DFT, and not measured, in the plane-wave PAW program VASP 6.6.1. The cell has 170 sites, on a lattice from r²SCAN in our DFT code, with one mean-value k-point, a cutoff of 410 eV, a finer grid for the density than usual and the PAW files Ga_d_GW, N and O. The start is the lowest state of this charge in an earlier search of many sites, shapes and spins, in r²SCAN and HSE06. Its relaxation is in the meta-GGA r²SCAN, as a closed shell. That state's bonds, charges and core levels are used to choose at most three atoms, within 5.5 Å of the defect. On that structure, r²SCAN, the screened hybrid HSE06 and the GGA PBEsol give each one's binding energy as the difference of two total energies (ΔSCF), without and with a whole core hole. Its electron leaves the cell, the valence electrons relax, and the atoms and the other core electrons are held. The hole has no spin, and there is no spin–orbit coupling. Such an energy holds a constant of the PAW file, so only its shift is given, from a reference in the same supercell. Our own code aligns each cell with the perfect one by its far atoms' core levels, and takes out the potential of a charged defect's images, as Kumagai and Oba's point charges (Phys. Rev. B 89, 195205) in the crystal's calculated static permittivity. Bader charges are from critic2, with the smooth valence density summed in the whole density's basins, so they can differ from all-electron ones. The warm-ups start from neutral atoms' density, which in a charged cell draws a harmless warning from VASP's mixer (BRMIX).", "definitions": "A positive shift is to a higher binding energy. It's that between two peaks of one sample, with one Fermi level, in the limit of few defects. A defect that moves the Fermi level also moves all the peaks together, which isn't counted. A charged defect's own potential is counted, with no screening by free carriers or by a nearby defect of the other sign. The initial-state part is from the Kohn–Sham core level in the ground state, and the screening part is the rest, which is negative where the electrons screen the hole better than at the reference. The final state is the one that an SCF with a closed shell reached, and there are no satellites, widths or intensities. Few atoms lie beside a dilute defect, so a shift doesn't show that its peak could be seen. A small v is a vacancy.", "lab_check": "This method missed its lab check, whose mark was a mean miss of 25%. On 36 shifts of a host's atom with one or two known bonds changed, r²SCAN's mean miss was 0.63 eV, or 56% of the measured shifts' mean size (59% in HSE06 and 52% in PBEsol). Of the 34 that were measured at 0.3 eV or more, it gave 33 the right sign and 1 almost no shift, but it gave the smaller shift of Si–H in silicon the wrong sign. All are lines of O, C, Si, Ge or As, so no metal's line was checked, and none was measured at a lone defect in a bulk crystal. They are of the same bond at a surface, at an interface or in a film, where its strain, screening and charge differ. Our shift was too large in 13 of the 14 where our defect was charged (mostly O–H), and too small in 15 of the 22 where it was neutral. On 6 shifts between two forms of a guest, mostly in heavily doped or implanted samples, r²SCAN's mean miss was 2.55 eV (89%), with every sign right. Most of that miss is from two shifts in SiO₂ between forms of opposite charge, which it made about 2.5 times too large.", "known_error": "In our tests in r²SCAN, a cell about twice as large moved 35 shifts at 16 charged defects by a mean 0.02 eV (1.5% of their mean size) and at most 0.08, and 12 shifts at 6 neutral ones by a mean 0.04 eV (6%) and at most 0.15, at a deep defect in silicon. A cutoff of 600 eV with harder PAW files for the light elements moved 20 shifts by a mean 0.01 eV (0.7%). Like atoms' core levels in the perfect cells differ by up to 0.04 eV, and mostly by under 0.01, so a shift of under 0.1 eV means little. Searching 61 defects again, with three times the random moves, found a lower state at 7 of their 183 stable charges (4%).", "notes": ["N's own line isn't given, as this defect is the reference for N's other forms in this crystal."], "lines": [{"line": "Ga 2p", "atom": "Ga2", "which": "the Ga whose bonds the defect changes most, or one of several such, which is on or near a site of its own, 1.8 Å from the nearest part of the defect", "neighbours_in_r²SCAN": "1 N at 1.85 Å and 3 O at 1.87 Å", "Bader_charge_in_r²SCAN_e": 1.82, "against": "the line of Ga on the same kind of site in the perfect crystal", "shift_eV": {"r²SCAN": -0.91, "HSE06": -0.93, "PBEsol": -0.84}, "shift_from_the_mean_line_of_all_its_sites_eV": {"r²SCAN": -0.86, "HSE06": -0.89, "PBEsol": -0.77}, "agreement_between_methods": "The three methods agree on the sign. They span 0.09 eV, or 10% of their mean size.", "parts_in_r²SCAN_eV": {"initial_state": -0.75, "screening": -0.16}, "alignment_and_images_included_in_r²SCAN_eV": -0.29, "reference_sites_in_r²SCAN": [{"is_this_atom's": true, "share": 0.5, "neighbours": "4 O at 1.84 to 1.87 Å", "Bader_charge_e": 1.91, "shift_from_the_mean_eV": 0.04}, {"share": 0.5, "neighbours": "6 O at 1.94 to 2.08 Å", "Bader_charge_e": 2.0, "shift_from_the_mean_eV": -0.04}]}, {"line": "O 1s", "atom": "O8", "which": "of the O at and around the defect, the one with the largest initial-state shift, which is on or near a site of its own, 2.7 Å from the nearest part of the defect", "neighbours_in_r²SCAN": "4 Ga at 1.84 to 2.15 Å", "Bader_charge_in_r²SCAN_e": -1.32, "against": "the line of O on the same kind of site in the perfect crystal", "shift_eV": {"r²SCAN": -0.69, "HSE06": -0.71, "PBEsol": -0.66}, "shift_from_the_mean_line_of_all_its_sites_eV": {"r²SCAN": -0.59, "HSE06": -0.61, "PBEsol": -0.55}, "agreement_between_methods": "The three methods agree on the sign. They span 0.05 eV, or 7% of their mean size.", "parts_in_r²SCAN_eV": {"initial_state": -0.68, "screening": -0.01}, "alignment_and_images_included_in_r²SCAN_eV": -0.29, "reference_sites_in_r²SCAN": [{"is_this_atom's": true, "share": 0.33, "neighbours": "4 Ga at 1.87 to 2.08 Å", "Bader_charge_e": -1.31, "shift_from_the_mean_eV": 0.1}, {"share": 0.33, "neighbours": "3 Ga at 1.84 to 1.94 Å", "Bader_charge_e": -1.3, "shift_from_the_mean_eV": 0.12}, {"share": 0.33, "neighbours": "3 Ga at 1.84 to 1.94 Å", "Bader_charge_e": -1.3, "shift_from_the_mean_eV": -0.22}]}], "structure_in_r²SCAN": {"shape": "One N lies on a 4-fold site of O, with 4 Ga at 1.85 to 1.97 Å. The site of O that holds N is of kind 1 of 3, which has 4 Ga at 1.87 to 2.07 Å in the perfect crystal.", "largest_force_eV_per_Å": 0.02, "triplet_above_the_closed_shell_at_this_structure_and_k_point_eV": 3.4, "nearest_and_most_shifted_atoms": {"columns": "atom, x, y and z (Å from the defect's middle), Bader charge (e), and initial-state shift (eV; Ga 2p and O 1s) from its own site in the perfect crystal, or for one of the defect's own atoms from its reference", "rows": ["N1 0.000 0.000 0.000 -1.59 –", "Ga2 1.327 0.003 -1.288 +1.82 -0.75", "Ga3 -1.787 0.000 -0.743 +1.93 -0.66", "Ga4 -0.132 -1.462 1.316 +1.94 -0.72", "Ga5 -0.130 1.461 1.317 +1.94 -0.71", "O6 -0.552 0.000 2.580 -1.31 -0.66", "O7 -2.069 1.596 0.675 -1.31 -0.68", "O8 -2.071 -1.596 0.676 -1.32 -0.68", "O9 -1.530 1.554 -1.913 -1.30 -0.47", "O10 -1.534 -1.555 -1.912 -1.30 -0.48", "O11 1.795 1.528 1.724 -1.30 -0.45", "O12 1.794 -1.528 1.728 -1.30 -0.45", "O13 2.388 -1.523 -1.077 -1.30 -0.44", "O14 2.390 1.527 -1.078 -1.30 -0.44", "O15 0.031 -3.088 -0.055 -1.31 -0.45", "O16 0.035 3.089 -0.060 -1.31 -0.45"]}, "primitive_cell_Å": ["0.0000 3.0398 0.0000", "-1.3888 0.0000 5.6410", "6.1283 -1.5199 0.0022"], "supercell_matrix": [[-2, -2, -1], [-4, 1, 0], [1, -1, -2]], "nearest_image_Å": 12.6}, "run_times": ["r²SCAN relaxation in VASP, with core levels and a triplet's single point (170 atoms): 1,278 s on 16 vCPUs (AMD EPYC).", "r²SCAN relaxation of the perfect cell in VASP, with core levels (170 atoms): 1,010 s on 16 vCPUs (AMD EPYC).", "r²SCAN single point in VASP, and its Bader charges in critic2, 2 runs (170 atoms): 513 to 614 s each on 16 vCPUs (AMD EPYC).", "r²SCAN single points without a core hole and with each, in VASP, from a semilocal warm-up, 3 runs (170 atoms): 1,194 to 2,180 s each on 16 vCPUs (AMD EPYC).", "HSE06 single point without a core hole, in VASP, from a semilocal warm-up, 2 runs (170 atoms): 2,408 to 3,165 s each on 16 vCPUs (AMD EPYC, Intel Xeon).", "HSE06 single point with a core hole, in VASP, from a semilocal warm-up, 7 runs (170 atoms): 2,048 to 3,618 s each on 16 vCPUs (AMD EPYC, Intel Xeon).", "PBEsol single points without a core hole and with each, in VASP, from a semilocal warm-up, 3 runs (170 atoms): 679 to 1,103 s each on 16 vCPUs (AMD EPYC, Intel Xeon).", "PBEsol single point without a core hole, in VASP, from a semilocal warm-up (170 atoms): 371 s on 16 vCPUs (AMD EPYC)."]}